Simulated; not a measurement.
{"formula": "ScFe2CP", "space_group": "Cmcm", "property": "magnetic ground state among collinear orders", "method": {"name": "r²SCAN", "program": "dft", "known_error": "On metals of V to Ni other than oxides and halides in our tests, it told rightly whether a magnet has a net moment or is an antiferromagnet in 82 of 96, made strong magnets' net moments 14% too large on average, and gave moments to 13 of 22 that have no magnetic order. Its competing phases and elements may have used any of our builds. Put on one zero, their energies agreed within 0.13 meV per atom in nine of ten, but about one magnetic run in fifty ended in another state."}, "notes": ["The moments are spins alone, and a site's is that within a sphere whose radius is about 0.4 of its atom's shortest bond.", "r²SCAN puts the magnetic metals Cr, Fe and Co too low in energy beside many of their compounds, so one that has been made can seem unstable, most of all where that element is among its competing phases.", "Plain r²SCAN's moments in the antiferromagnetic metals that we tested were about right where the measured ones are large, but 1 to 2 μB too high where those are about 2 μB or less. Plain r²SCAN also gives moments, small or large, to many metals that have no magnetic order."], "caution": "Some of these results are doubtful; see the notes after them.", "values": {"magnetic_order": "antiferromagnetic", "kind_of_order_is_decided_in_this_method": true, "net_moment_μB_per_formula_unit": 0.0, "site_moments_μB": {"Fe": [1.75, -1.75]}, "list_of_orders": [{"order": "the ground state's order (spins opposed in none of the Fe–Fe pairs at 2.59 Å, all at 2.64 Å and all at 3.58 Å)", "energy_meV_per_magnetic_atom": -176}, {"order": "spins opposed in half of the Fe–Fe pairs at 2.59 Å, none at 2.64 Å and all at 3.58 Å", "energy_meV_per_magnetic_atom": -74}, {"order": "spins opposed in all of the Fe–Fe pairs at 2.59 Å, all at 2.64 Å and all at 3.58 Å (1.4 μB on Fe)", "energy_meV_per_magnetic_atom": -66}, {"order": "spins opposed in all of the Fe–Fe pairs at 2.59 Å, none at 2.64 Å and all at 3.58 Å (1.3 μB on Fe)", "energy_meV_per_magnetic_atom": -56}, {"order": "no moments", "energy_meV_per_magnetic_atom": 0}]}, "structure": {"cell": {"a": 3.389, "b": 10.692, "c": 6.67}, "sites": [["Sc", "4c", 0, 0.4654, 0.25], ["Fe", "8f", 0, 0.1642, 0.052], ["C", "4a", 0, 0, 0], ["P", "4c", 0, 0.738, 0.25]], "relaxed_in": "r²SCAN", "starting_structure": "a calculated one from the Alexandria database"}, "ground_state": {"method": "r²SCAN", "program": "dft", "energy_above_hull_meV_per_atom": 72}, "notes_on_the_results": {"notes": ["By their coarse meshes of k-points, the list's energies can be several meV off.", "Spins are parallel out to 2.59 Å, and opposed in all of the Fe–Fe pairs at 2.64 Å and in none at 3.39 Å.", "This is the lowest state found from 27 collinear starts. The list's distances and energies, per Fe, are from rougher runs with fewer k-points, on one structure close to the final one. With the two compared states relaxed and with the full k-points, this state lies 63 meV per Fe below the state without moments. The list leaves out further states, from −53 up."]}}